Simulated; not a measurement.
{"formula": "Ce2Re3Si5", "space_group": "P4/mnc", "property": "electric field gradients and quadrupole couplings", "method": {"name": "r²SCAN", "program": "dft", "known_error": "In our tests on 74 crystals, none a known magnet or with a U, 83 quadrupole couplings lay typically 10% from the measured ones, but small ones can be far off, and in four salts with nearly degenerate d orbitals Fe's Mössbauer splittings were mostly 1.6 to 3 times too large."}, "notes": ["The gradients are for atoms at rest. Vzz is the tensor's principal value of largest size. A coupling is the size of eQVzz/h, for the isotope's tabulated quadrupole moment Q (Stone, IAEA, INDC(NDS)-0833, 2021). A site's number counts its element's sites in the structure's order. The gradients are calculated with harder PAW data than usual, which can change the gradients at elements other than Re by about a tenth.", "Spin–orbit coupling is left out, which can move the gradients at and beside Ce and Re. In our tests it moved some heavy elements' by next to nothing, and Bi's in Bi₂Se₃ by over half.", "The gradients are those of the magnetic state, whose order, uneven filling of the orbitals or slight distortion can give a site a gradient or an asymmetry that the structure's symmetry forbids. Where it makes a site's atoms differ, the largest is given. An NQR line leaves out the hyperfine field of that order, which would split it.", "The remaining notes are on the crystal's structure and ground state.", "r²SCAN leaves the 4f electron of trivalent Ce at the Fermi level, which can make an insulator a metal. A partly filled 4f shell has several states in r²SCAN, and a calculation can end in one that is up to 0.1 eV per atom above the lowest."], "caution": "Some of these results are doubtful; see the notes after them.", "structure": {"cell": {"a": 10.997, "c": 5.611}, "sites": [["Ce", "8h", 0.0752, 0.2371, 0], ["Re", "4d", 0, 0.5, 0.25], ["Re", "8h", 0.3554, 0.6246, 0], ["Si", "4e", 0, 0, 0.2553], ["Si", "8g", 0.1726, 0.6726, 0.25], ["Si", "8h", 0.1841, 0.4768, 0]], "relaxed_in": "r²SCAN", "starting_structure": "a calculated one from the Materials Project"}, "values": {"sites": {"Ce": {"Vzz_1e21_V_per_m2": null}, "Re1": {"Vzz_1e21_V_per_m2": 9.53, "asymmetry": 0.7, "Vzz_axis": "at right angles to c (towards a neighbouring Si)", "isotope": "187Re", "quadrupole_coupling_size_MHz": 447, "highest_NQR_line_MHz": 124}, "Re2": {"Vzz_1e21_V_per_m2": -11.3, "asymmetry": 0.98, "isotope": "187Re", "quadrupole_coupling_size_MHz": 532, "highest_NQR_line_MHz": 141}, "Si1": {"Vzz_1e21_V_per_m2": 4.08, "asymmetry": 0.0}, "Si2": {"Vzz_1e21_V_per_m2": 4.43, "asymmetry": 0.6}, "Si3": {"Vzz_1e21_V_per_m2": -4.12, "asymmetry": 0.32}}}, "ground_state": {"method": "r²SCAN", "program": "dft", "energy_above_hull_meV_per_atom": 0, "magnetic_order": "antiferromagnetic"}, "notes_on_the_results": {"notes": ["In 10²¹ V/m², Vzz comes out as +8.89 (asymmetry 0.14) at Ce. That isn't given as a value, since the f shell may be partly filled, and this calculation can't be relied on for which of its orbitals are filled.", "By Löwdin's projections, Re1's d orbitals hold 6.15 electrons, and dxy + dx²−y² − (dxz + dyz)/2 − dz² is −0.05, with z along the axis of Vzz; Re2's d orbitals hold 6.24 electrons, and dxy + dx²−y² − (dxz + dyz)/2 − dz² is −0.03, with z along the axis of Vzz. These counts move charge from anions to cations, so they compare only between sites with like neighbours, and to about 0.03 electron. A positive imbalance makes Vzz more positive, but uneven p orbitals, which aren't counted, often outweigh it.", "At Si1, Si2 and Si3, a coarser mesh of k-points may change the gradient by up to a quarter, or by 0.04 × 10²¹ V/m² where it is small.", "Where the asymmetry is near 1, Vzz's sign and axis say little.", "The remaining notes are on the crystal's structure and ground state.", "DFT often gives a metal weak moments that the real one lacks, so this one's may not be real.", "Spin–orbit coupling takes the ground state's largest spin moment from 0.46 to 0.28 μB."]}, "run_times": {"this_property": ["r²SCAN single point with electric field gradients, 2 runs (40 atoms, spin-polarised, 800 eV cutoff): 12 min (80 k-points) and 32 min (160 k-points) on 16 vCPUs (AMD EPYC).", "r²SCAN single point (40 atoms, 160 k-points, spin-polarised): 4.2 min on 16 vCPUs (AMD EPYC).", "Together these used 13 vCPU-hours."]}}